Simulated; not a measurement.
{"formula": "InAlAs2", "space_group": "I-42d", "property": "effective masses", "method": {"name": "r²SCAN+rVV10 without spin–orbit coupling or phonons, as the bare bands' conductivity masses, averaged over each edge's carriers at 300 K", "program": "The DFT code and BoltzTraP2 26.3.1", "known_error": "In our tests against HSE06 with spin–orbit coupling, r²SCAN's mean masses were 8% off for the electrons of 12 semiconductors and 13% off for the holes of nine, which were mostly too light."}, "notes": ["A carrier's mass is the harmonic mean over directions.", "The distance to the next band is the least at one k-point, among the states within 0.1 eV of the edge.", "Spin–orbit coupling on its heavy atoms can change the masses markedly.", "The remaining notes are on the crystal's structure and ground state.", "The gap in r²SCAN+rVV10 is typically 20 to 30% too narrow, by our tests."], "structure": {"cell": {"a": 5.871, "c": 11.693}, "sites": [["In", "4a", 0, 0, 0], ["Al", "4b", 0, 0, 0.5], ["As", "8d", 0.2761, 0.25, 0.125]], "relaxed_in": "r²SCAN+rVV10", "starting_structure": "a calculated one from the Alexandria database"}, "values": {"electron_mass_mₑ": 0.093, "electron_masses_by_direction_mₑ": {"in the ab plane": 0.092, "along c": 0.094}, "electron_density_of_states_mass_mₑ": 0.088, "effective_density_of_conduction_states_at_300_K_per_cm3": 6.6e+17, "conduction_bottom_at": "Γ", "distance_to_the_next_conduction_band_eV": 0.37, "hole_mass_mₑ": 0.48, "hole_masses_by_direction_mₑ": {"in the ab plane": 0.49, "along c": 0.47}, "hole_density_of_states_mass_mₑ": 1.1, "effective_density_of_valence_states_at_300_K_per_cm3": 3e+19, "valence_top_at": "Γ", "distance_to_the_next_valence_band_eV": 0.0}, "ground_state": {"method": "r²SCAN+rVV10", "program": "dft", "energy_above_hull_meV_per_atom": 0, "magnetic_order": "none"}, "notes_on_the_results": {"notes": ["The remaining notes are on the crystal's structure and ground state.", "An estimate puts this formula's other structure higher. It rests on a stored DFT result in the DFT code's r²SCAN, shifted by a fit to the scale of the DFT code's r²SCAN+rVV10. Only the shift depends on a structure that a learned potential relaxed."]}, "run_times": {"this_property": ["r²SCAN+rVV10 single point with band energies (8 atoms, 75 k-points, bands at 30 k-points): 15 s on 4 vCPUs (AMD EPYC).", "r²SCAN+rVV10 single point with band energies, 5 runs (8 atoms, 75 k-points): from 10 s (bands at 142 k-points) to 21 s (bands at 320 k-points) on 16 vCPUs (AMD EPYC), summing to 70 s.", "BoltzTraP2, band interpolation and Boltzmann transport (8 atoms, 5 bands, 651 irreducible k-points): 16 s on 4 vCPUs (AMD EPYC).", "Together these used 21 vCPU-minutes."]}}